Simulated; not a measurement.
{"formula": "Zn4AsNI2", "space_group": "I-4", "property": "spin–orbit splittings at the band edges", "method": {"name": "r²SCAN with spin–orbit coupling", "program": "dft", "known_error": "In our tests on 11 semiconductors with no atom heavier than tellurium, r²SCAN's split-off energies were typically 5% under the measured ones (in Carrier and Wei, arXiv:cond-mat/0403409), while its gaps are usually too narrow, and its spin splittings have had only one test against measurement (Sakano et al., arXiv:1205.3005)."}, "notes": ["The bands, and so the gap, were made self-consistent with spin–orbit coupling, with no atom moved.", "The remaining notes are on the crystal's structure and ground state.", "The gap in r²SCAN is typically 20 to 30% too narrow, by our tests.", "With spin–orbit coupling a gap in r²SCAN is usually too narrow, so it needn't be nearer the real one than the gap without."], "caution": "Some of these results are doubtful; see the notes after them.", "values": {"r²SCAN_gap_without_the_coupling_eV": 1.66, "r²SCAN_gap_with_the_coupling_eV": 1.5, "valence_top_at": "Γ", "conduction_bottom_at": "Γ", "valence_spin_splitting_meV": 0, "valence_spin_splitting_coefficient_α_eV_Å": "under 0.05", "conduction_spin_splitting_meV": 0, "conduction_spin_splitting_coefficient_α_eV_Å": "under 0.05"}, "structure": {"cell": {"a": 5.863, "c": 10.86}, "sites": [["Zn", "8g", 0.131, 0.2829, 0.1379], ["As", "2a", 0, 0, 0], ["N", "2c", 0, 0.5, 0.25], ["I", "2b", 0, 0, 0.5], ["I", "2d", 0, 0.5, 0.75]], "relaxed_in": "r²SCAN", "starting_structure": "a calculated one from the Open Quantum Materials Database"}, "ground_state": {"method": "r²SCAN", "program": "dft", "energy_above_hull_meV_per_atom": 14, "magnetic_order": "none"}, "notes_on_the_results": {"notes": ["Without the coupling, the valence edge at Γ has three levels within 341 meV. With it, the second pair of levels there lies 160 meV lower than the first, and the third 661 meV lower. The closest fit to one threefold level has a split-off energy of 492 meV. That doesn't count as a value, since levels so far apart may be unrelated, and fit by chance.", "Without the coupling, the conduction edge isn't a threefold level that lies clear of the other bands, so it gets no split-off energy.", "Spins at the valence edge: the band's two branches lie within 1 meV of each other. Near Γ they have no splitting that is linear in k, or one with a coefficient under 0.05 eV Å. The fit gives about 0.010, which is too small to be resolved here.", "Spins at the conduction edge: the band's two branches lie within 1 meV of each other. Near Γ they have no splitting that is linear in k, or one with a coefficient under 0.05 eV Å. The fit gives about 0.008, which is too small to be resolved here."]}, "run_times": {"this_property": ["r²SCAN+SOC single point with band energies (8 atoms, 4×4×4 k-mesh, with a search for the band edges over many further k-points): 9 s on 16 vCPUs (AMD EPYC)."]}}